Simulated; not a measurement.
{"formula": "Sc3AlO6", "space_group": "R-3", "property": "Raman spectrum", "method": {"name": "harmonic modes at Γ, from force constants, Born charges and Raman tensors by perturbation theory in r²SCAN, with Placzek's formula for a powder's areas at 532 nm and 300 K, off resonance", "program": "The DFT code, with our own scripts for the modes, their symmetries and their areas", "known_error": "In our tests on 40 insulators, half of 110 measured Raman lines were met within 1.4%, and nine in ten within 7%; the line of largest area was the one that is measured strongest in 8 of 10 crystals (whose spectra we took from memory), and no efficiency was set against a measured one."}, "notes": ["Strongest means of largest area. Widths aren't calculated, and a narrow line may stand taller.", "Only a few kinds of bond are examined in naming a mode's motion, so it may also stretch others.", "The remaining notes are on the crystal's structure and ground state.", "The gap in r²SCAN is typically 20 to 30% too narrow, by our tests."], "caution": "Some of these results are doubtful; see the notes after them.", "values": {"lines_allowed_by_symmetry": 18, "strongest_line_cm-1": 356, "strongest_line_percent_of_area": 16, "strongest_line_efficiency_1e-9_per_cm_per_sr": 55, "total_efficiency_1e-9_per_cm_per_sr": 340, "lines": [{"frequency_cm-1": 226, "symmetry": "Ag", "area_percent_of_strongest": 23, "kinetic_energy_and_motion": "Sc 94%"}, {"frequency_cm-1": 245, "symmetry": "Eg", "area_percent_of_strongest": 21, "kinetic_energy_and_motion": "Sc 87%"}, {"frequency_cm-1": 259, "symmetry": "Ag", "area_percent_of_strongest": 47, "kinetic_energy_and_motion": "Sc 95%"}, {"frequency_cm-1": 276, "symmetry": "Eg", "area_percent_of_strongest": 95, "kinetic_energy_and_motion": "O 68%, Sc 32%"}, {"frequency_cm-1": 314, "symmetry": "Eg", "area_percent_of_strongest": 7, "kinetic_energy_and_motion": "O 50%, Sc 50%"}, {"frequency_cm-1": 328, "symmetry": "Ag", "area_percent_of_strongest": 10, "kinetic_energy_and_motion": "O 74%, Sc 26%"}, {"frequency_cm-1": 348, "symmetry": "Ag", "area_percent_of_strongest": 13, "kinetic_energy_and_motion": "Sc 55%, O 45%"}, {"frequency_cm-1": 356, "symmetry": "Eg", "area_percent_of_strongest": 100, "kinetic_energy_and_motion": "O 75%, Sc 25%"}, {"frequency_cm-1": 405, "symmetry": "Eg", "area_percent_of_strongest": 27, "kinetic_energy_and_motion": "Sc 86%"}, {"frequency_cm-1": 420, "symmetry": "Ag", "area_percent_of_strongest": 42, "kinetic_energy_and_motion": "O 90%"}, {"frequency_cm-1": 431, "symmetry": "Eg", "area_percent_of_strongest": 31, "kinetic_energy_and_motion": "O 89%"}, {"frequency_cm-1": 456, "symmetry": "Ag", "area_percent_of_strongest": 47, "kinetic_energy_and_motion": "O 96%"}, {"frequency_cm-1": 466, "symmetry": "Ag", "area_percent_of_strongest": 9, "kinetic_energy_and_motion": "O 90%"}, {"frequency_cm-1": 499, "symmetry": "Eg", "area_percent_of_strongest": 89, "kinetic_energy_and_motion": "O 96%"}, {"frequency_cm-1": 554, "symmetry": "Eg", "area_percent_of_strongest": 28, "kinetic_energy_and_motion": "O 98%"}, {"frequency_cm-1": 635, "symmetry": "Eg", "area_percent_of_strongest": 9, "kinetic_energy_and_motion": "O 95%"}, {"frequency_cm-1": 686, "symmetry": "Ag", "area_percent_of_strongest": 26, "kinetic_energy_and_motion": "O 97%; stretches Al–O"}, {"frequency_cm-1": 708, "symmetry": "Ag", "area_percent_of_strongest": 3, "kinetic_energy_and_motion": "O 97%; stretches Al–O"}], "optical_modes_by_where_symmetry_allows_them": {"Raman": "9Ag + 9Eg", "infrared": "10Au + 10Eu"}, "mean_electronic_permittivity": 4.01}, "structure": {"cell": {"a": 8.681, "c": 10.098}, "sites": [["Sc", "18f", 0.0423, 0.2679, 0.205], ["Al", "3a", 0, 0, 0], ["Al", "3b", 0, 0, 0.5], ["O", "18f", 0.0269, 0.1846, 0.8843], ["O", "18f", 0.0263, 0.202, 0.4011]], "relaxed_in": "r²SCAN", "starting_structure": "a calculated one from the Alexandria database"}, "ground_state": {"method": "r²SCAN", "program": "dft", "energy_above_hull_meV_per_atom": 0, "magnetic_order": "none"}, "notes_on_the_results": {"notes": ["The line at 276 cm⁻¹ is 95% as strong as the strongest, so a small error could make them change places.", "For the three strongest lines, the sites with at least 15% of the kinetic energy are: O2 (46%), O1 (29%) and Sc (25%) in the Eg line at 356 cm⁻¹; O1 (59%) and Sc (32%) in the Eg line at 276 cm⁻¹; O1 (74%) and O2 (22%) in the Eg line at 499 cm⁻¹. An element's sites are numbered in the structure's order.", "A separate calculation of its harmonic spectrum, by frozen waves, found no imaginary mode at its own wavevectors."]}, "run_times": {"this_property": ["r²SCAN DFPT Γ-point phonons, permittivity and Born charges with their ground state (20 atoms, 54 k-points, further k-points of its own for the field's response): 7 s on one H100 GPU.", "r²SCAN DFPT Raman tensors and χ⁽²⁾ with their ground state (20 atoms, 3×3×3 k-mesh, further k-points of its own for the field's response): 69 s on 16 vCPUs (Intel Xeon).", "Together these used 18 vCPU-minutes and 7 s of an H100."]}}